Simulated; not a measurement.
{"formula": "InN", "space_group": "P6_3mc", "property": "core-level binding energy in X-ray photoemission", "of": {"line": "In 3d5/2"}, "method": {"name": "HSE06 without the valence electrons' spin–orbit coupling, with a core electron taken out of one atom in a supercell of 72 atoms, and the valence electrons relaxed (ΔSCF)", "program": "dft", "known_error": "In our tests without moments, this calculation in HSE06 put 15 measured lines of elements past Ti too low by 0.4 to 2.8 eV, so only differences between one element's crystals should be set against measurements."}, "notes": ["Counted from the valence band's top, an energy tells as much of that top as of the atom's charge, and a spectrum that is counted from the Fermi level would lie higher.", "The energies are the calculation's own, with no measured line to set their scale. In the supercell, the DFT code's search for a lower state of the electrons was off. Satellites, vibrations and surfaces are left out."], "caution": "Some of these results are doubtful; see the notes after them.", "values": {"binding_energy_from_the_valence_band_top_eV": null, "counted_from": "the valence band's top"}, "structure": {"cell": {"a": 3.548, "c": 5.722}, "sites": [["In", "2b", "1/3", "2/3", 0], ["N", "2b", "1/3", "2/3", 0.3794]], "relaxed_in": "r²SCAN", "starting_structure": "a measured one from the Crystallography Open Database"}, "ground_state": {"method": "r²SCAN", "program": "dft", "energy_above_hull_meV_per_atom": 0, "magnetic_order": "none"}, "notes_on_the_results": {"notes": ["The hole leaves the supercell charged, and the permittivity with which that is corrected for couldn't be calculated. So the energies are too low, by up to about 1.5 eV in a supercell of the usual size, and aren't counted as this crystal's values. The range over the sites needs no such correction.", "These are the figures that aren't counted. In 439.92 eV. The same calculation in plain r²SCAN gives 442.70 eV. Part of that difference is the core's own, and alike in all of the element's crystals.", "The remaining notes are on the crystal's structure and ground state.", "In r²SCAN, a gap as narrow as this crystal's is often half the real one, or less."]}, "run_times": {"this_property": ["HSE06 single point (4 atoms, 144 k-points): 9 s on 16 vCPUs (AMD EPYC).", "HSE06 ΔSCF core-level binding energy from a ground state and a spin-polarised core-hole run (72 atoms, 2×2×2 k-mesh): 23 min on 32 vCPUs (AMD EPYC).", "r²SCAN single point (4 atoms, 144 k-points): 4 s on 4 vCPUs (AMD EPYC).", "r²SCAN ΔSCF core-level binding energy from a ground state and a spin-polarised core-hole run (72 atoms, 2×2×2 k-mesh): 59 s on 16 vCPUs (AMD EPYC).", "Together these used 13 vCPU-hours."]}}